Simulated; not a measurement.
{"formula": "Sc3FeGa5", "space_group": "Amm2", "property": "plasma frequency and Fermi velocity", "method": {"name": "r²SCAN", "program": "The DFT code and BoltzTraP2 26.3.1", "known_error": "In our tests on 28 metals, its plasma frequencies missed the measured ones by 13% in the median and were mostly too high, most of all in the magnets Fe and FeSn, at 1.7 and 2.6 times the measured."}, "notes": ["BoltzTraP2 interpolated the bands from 558 irreducible k-points. The sums over the Fermi surface are at 300 K, without spin–orbit coupling. The plasma frequency is Drude's, unscreened. All electrons are taken to have one mean free path λ, which isn't calculated. Correlations that make electrons heavier are left out.", "These are the figures of the magnetic order that is given, and can change much with that order.", "The remaining notes are on the crystal's structure and ground state.", "r²SCAN puts the magnetic metals Cr, Fe and Co too low in energy beside many of their compounds, so one that has been made can seem unstable, most of all where that element is among its competing phases.", "r²SCAN can give a metal moments that are too large, or that the real one lacks, and can choose the wrong order."], "caution": "The crystal's structure or ground state is in some doubt; see the notes after the results.", "structure": {"cell": {"a": 4.055, "b": 11.824, "c": 6.465}, "sites": [["Sc", "2a", 0, 0, 0], ["Sc", "4d", 0, 0.211, 0.3466], ["Fe", "2b", 0.5, 0, 0.3209], ["Ga", "2a", 0, 0, 0.542], ["Ga", "4e", 0.5, 0.1311, 0.6618], ["Ga", "4e", 0.5, 0.1574, 0.0605]], "relaxed_in": "r²SCAN", "starting_structure": "a guess, made by putting other elements into another crystal's structure, and relaxing or resizing it with learned potentials"}, "values": {"plasma_frequency_eV": 2.35, "rms_fermi_velocity_1e5_m_per_s": 2.94, "resistivity_times_mean_free_path_1e-16_ohm_m2": 28.7, "lowest_plasma_frequency_eV": 2.19, "highest_plasma_frequency_eV": 2.56, "resistivity_times_mean_free_path_along_best_axis_1e-16_ohm_m2": 25.9, "resistivity_times_mean_free_path_along_worst_axis_1e-16_ohm_m2": 32.3, "spin_polarisation_of_current_percent": -20}, "ground_state": {"method": "r²SCAN", "program": "dft", "energy_above_hull_meV_per_atom": 35, "magnetic_order": "ferromagnetic", "kind_of_order_is_decided_in_this_method": false}, "notes_on_the_results": {"notes": ["The plasma frequency is 2.56 eV along a, 2.28 along c and 2.19 along b, with a root mean square of 2.35.", "The resistivity times λ is 25.9 × 10⁻¹⁶ Ω m² along a, 28.5 along c and 32.3 along b, with a harmonic mean of 28.7.", "The mean plasma frequency is 1.49 eV for the majority spin and 1.82 eV for the minority spin, which add in squares. In these sums the two spins have 0.08 and 0.34 states per eV and atom, with root-mean-square velocities of 4.37 and 2.51 × 10⁵ m/s. With one relaxation time, the current's spin polarisation is 20%, in favour of the minority spin.", "The remaining notes are on the crystal's structure and ground state.", "The magnetic order is undecided, since the lowest states are too close to rank with confidence."]}, "run_times": {"this_property": ["r²SCAN single point with band energies, 5 runs (9 atoms, 576 k-points, spin-polarised): from 27 s (bands at 92 k-points) to 51 s (bands at 320 k-points) on 16 vCPUs (AMD EPYC), summing to 3.5 min.", "BoltzTraP2, band interpolation and Boltzmann transport, 3 runs (9 atoms, 10 bands): from 4 s (92 irreducible k-points) to 5 s (558 irreducible k-points) on 4 vCPUs (AMD EPYC), summing to 13 s.", "Together these used 57 vCPU-minutes."]}}